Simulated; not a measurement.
{"material": "amorphous Si₉₄Y₆ oxynitride with 35% N", "nominal_atomic_percent": {"N": 21.92, "O": 40.72, "Si": 35.12, "Y": 2.24}, "how_its_cells_were_made": "The learned potential PET-MAD-S 1.6 cooled 6 melts of about 101 atoms (starting temperature 4000 to 4500 K) at 87 to 99 K/ps, with its pressure corrected to DFT's, to 45% of their starting temperature, and then to 300 K in a few ps. VASP, in r²SCAN+rVV10 without spin, then relaxed each glass's atoms and volume at 0 K. Springs kept the hot anions from pairing. So fast a quench leaves more disorder than a real glass has, and the composition may really crystallise or unmix.", "cells": 6, "density": {"method": "The volume that VASP's r²SCAN+rVV10 gave after the learned potential's quench.", "known_error": "It was 4% from the measured density (root mean square) in 45 oxide glasses and dense films.", "g_per_cm3": 2.81}, "thermal_conductivity": {"method": "Calculated by the harmonic theory of Allen and Feldman, in r²SCAN+rVV10 without spin, by our plane-wave PAW DFT code. That relaxed each cell's atoms again at its volume, to 0.003 eV/Å, and found its force constants by perturbation theory, at 500 eV and Γ. They were interpolated to 4×4×4 wavevectors, with the long-ranged forces of the Born charges. A mode's diffusivity sums its couplings to the others by the heat flux, and we gave that sum's delta function a Gaussian's standard deviation of 1.5 to 1.7 meV, which is four spacings of the lower half of the modes. The modes have Bose–Einstein statistics, and the structure is frozen at every temperature. Anharmonicity, the long free paths of sound waves, any electrons' heat and a film's interfaces are left out.", "known_error": "It usually reads low, and it failed its check on films. For about 55 bulk oxide glasses at room temperature, it gave a median 0.8 of the measured value, and 0.65 to 1.1 for eight in ten. About a quarter of those were measured as diffusivities, which we multiplied by our own heat capacities. For 19 oxide and nitride films the median was 0.8 too, but that range was 0.5 to 1.6, and it predicted the changes between one laboratory's films no better than assuming none. In–Zn and In–Ga–Zn oxides read 0.45 to 0.75, and no oxide of Hf or Zr could be checked. Other temperatures are nearly unchecked, and the cold values can be much lower still, as Si₃N₄'s was at 100 K.", "numerical_tests": "In tests on three to fourteen oxide cells each, other k-points, a higher cutoff or HSE06 moved the value at 300 K by under 2%. Twice the atoms moved Al₂O₃'s by 2%, and SiO₂'s by −1 ± 8%. VASP's force constants, with our own sum, agreed within 3% in two cells.", "cautions": ["Some of these results are doubtful; see the notes after them."], "at_300_k_w_per_m_k": 1.02, "its_standard_error_over_the_cells": 0.02, "by_cell_at_300_k_w_per_m_k": {"1": 0.968, "2": 1.0, "3": 0.99, "4": 1.03, "5": 1.12, "6": 0.997}, "thermal_diffusivity_at_300_k_mm2_per_s": 0.534, "by_temperature_w_per_m_k": {"100 K": 0.431, "150 K": 0.648, "200 K": 0.809, "250 K": 0.928, "300 K": 1.02, "400 K": 1.14, "500 K": 1.22, "600 K": 1.27}, "notes_on_the_results": {"cautions": ["In cell 5, halving or doubling the Gaussian changes the value at 100 K by 11%."]}}, "minimum_thermal_conductivity": {"method": "Cahill and Pohl's formula, for comparison, with the speeds of sound from Voigt's averages of VASP's r²SCAN+rVV10 elastic constants. For those a learned potential proposed how the ions follow a strain.", "known_error": "For about 75 oxides and nitrides, the value at 300 K was a median 1.0 times the measured one, and 0.7 to 1.6 for eight in ten. Such cells' Young's moduli average about a fifth under the measured ones, so the speeds are probably a tenth low.", "longitudinal_and_transverse_speeds_km_per_s": [7.31, 4.28], "at_300_k_w_per_m_k": 1.3, "at_high_temperature_w_per_m_k": 1.6}, "thermodynamics": {"method": "Our harmonic sums over the same r²SCAN+rVV10 modes of our DFT code, at constant volume.", "known_error": "They weren't checked against measurements. They leave out anharmonicity, expansion, the glass transition and the configurational entropy.", "heat_capacity_j_per_g_k": {"100 K": 0.211, "150 K": 0.355, "200 K": 0.481, "250 K": 0.589, "300 K": 0.68, "400 K": 0.818, "500 K": 0.911, "600 K": 0.974}, "vibrational_entropy_at_300_k_j_per_k_and_mole_of_atoms": 12.5, "zero_point_energy_mev_per_atom": 105.0}, "vibrations": {"method": "Our sums over the same harmonic r²SCAN+rVV10 modes and Allen–Feldman diffusivities of our DFT code, with the cells pooled. A participation ratio is 1 where all atoms share a mode's energy equally.", "known_error": "They weren't checked against measurements. In four cells of various glasses, VASP's wavenumbers agreed within about 5 cm⁻¹ (root mean square). So small a cell describes the lowest band poorly, and overstates a localised mode's participation ratio.", "columns": ["per cent of the modes", "their mean diffusivity in mm²/s", "per cent of the conductivity at 300 K", "their mean participation ratio at Γ", "per cent of the infrared intensity at Γ, by the Born charges of every cell"], "by_wavenumber_per_cm": {"0 to 100": [3.3, 1.073, 11.3, 0.23, 0.2], "100 to 200": [10.5, 0.731, 23.6, 0.41, 0.7], "200 to 300": [12.1, 0.644, 22.3, 0.47, 1.2], "300 to 400": [13.5, 0.539, 18.6, 0.49, 4.3], "400 to 500": [11.9, 0.412, 10.9, 0.46, 8.2], "500 to 600": [6.6, 0.332, 4.1, 0.4, 4.2], "600 to 700": [6.1, 0.335, 3.1, 0.35, 4.7], "700 to 800": [7.8, 0.259, 2.4, 0.31, 7.6], "800 to 900": [7.3, 0.178, 1.2, 0.22, 16.4], "900 to 1000": [6.8, 0.179, 0.9, 0.17, 22.5], "1000 to 1100": [7.2, 0.239, 0.9, 0.2, 18.4], "1100 to 1200": [5.1, 0.264, 0.5, 0.15, 8.9], "1200 to 1300": [1.5, 0.166, 0.1, 0.06, 2.0], "1300 to 1400": [0.3, 0.037, 0.0, 0.02, 0.8]}}, "dielectric_response": {"method": "Perturbation theory in r²SCAN+rVV10 by our DFT code, on a shifted 2×2×2 mesh, with the ions' part from the harmonic modes at Γ. One soft mode can dominate that part in a cell, so these are medians over every cell.", "known_error": "These weren't themselves checked against measurements. In 356 oxide cells both constants were a median 2% above those of a method in VASP, whose static constant erred by about 25% against measured oxides. That one was 1.6 to 1.8 times too high for five of nine films with much La or Zr, and only 0.4 to 0.6 of the four highest measured constants, those of Nb₂O₅, SrTa₂O₆, LaLuO₃ and a bismuth borate.", "electronic_dielectric_constant": 2.92, "static_dielectric_constant": 6.48, "mean_born_charges_e": {"N": -2.15, "O": -1.81, "Si": 3.21, "Y": 3.53}}, "run_times": ["r²SCAN+rVV10 relaxation, perturbation theory with a field and Allen–Feldman sums in our DFT code, 6 runs (99 to 104 atoms): 356 to 470 s each on 16 vCPUs (AMD EPYC)."]}